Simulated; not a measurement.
{"formula": "La2Mg4PdAg", "space_group": "Amm2", "property": "Bader charges", "method": {"name": "r²SCAN, with Bader's analysis of the density", "program": "our DFT code", "known_error": "In our tests on over 100 crystals, our DFT code's and VASP's mean charges of an element differed by 0.01 e in the median, and by about 0.3 e at most, in perchlorates, where our DFT code's match a calculation with all the electrons."}, "notes": ["Sites are numbered by element in the order of the structure's list, and are given only where an element's atoms differ by 0.05 e or more.", "A Bader charge is not an oxidation state: in a salt it's usually smaller, and in an alloy it also counts how the atoms share the space.", "Our own script averages the atoms' charges, and gives any maximum of the density on a bond between two like atoms of a non-metal or metalloid to those atoms.", "Electrons between the atoms, as in an electride, count as an atom's unless the density has a maximum there."], "structure": {"cell": {"a": 8.306, "b": 4.49, "c": 10.54}, "sites": [["La", "2a", 0, 0, 0], ["La", "2b", 0.5, 0, 0.1155], ["Mg", "4c", 0.1896, 0, 0.7101], ["Mg", "4c", 0.2984, 0, 0.4047], ["Pd", "2a", 0, 0, 0.2786], ["Ag", "2b", 0.5, 0, 0.8284]], "relaxed_in": "r²SCAN", "starting_structure": "a calculated one from the Open Quantum Materials Database"}, "values": {"mean_charges_e": {"La": 1.14, "Mg": 0.89, "Pd": -3.13, "Ag": -2.71}, "charges_of_unlike_sites_e": {"Mg1": 0.98, "Mg2": 0.8}, "mean_basin_volumes_Å3": {"La": 27.7, "Mg": 13.9, "Pd": 43.5, "Ag": 42.2}}, "ground_state": {"method": "r²SCAN", "program": "our DFT code", "energy_above_hull_meV_per_atom": 2, "magnetic_order": "none"}, "run_times": {"this_property": ["Our DFT code, r²SCAN single point with Bader charges (8 atoms, 480 k-points): 42 s on 4 vCPUs (AMD EPYC)."]}}